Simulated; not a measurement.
{"step": "HfHCpN* → HfH(Cp)* + N*", "abbreviations": {"Cp": "cyclopentadienyl, C5H5"}, "face": "HfN(100)", "about": "Part of a network of reactions for the thermal atomic layer deposition of HfN on itself. The slab was cut from the crystal at rev-vdW-DF2's lattice (a = 4.529 Å), and is 6.9 Å thick, with its lowest 50% of atoms held and Hf and N outermost. In rev-vdW-DF2 it had the lowest surface energy of 6 endings with the film's own formula, of 6 low-index faces that aren't polar, each in its smallest cell. In rev-vdW-DF2's tests of this slab with Cl, CO and an adatom, a finer k-mesh than the energies' moved an energy of adsorption by up to 0.02 eV (1.1%), a wider cell (where the site was the same) by 0.01 eV (0.6%), and more held layers by 0.07 eV (3.0%), where the percentages are of those energies' mean size. Its low work function can bring the program's warning of density in the vacuum, but 7.5 Å more vacuum moved the energies of NH₃, NH₂ and Br by at most 0.001 eV (0.1% of their binding). Vibrations are taken on a rigid slab, so by the reduced mass the stretch of a bond to one of its N, other than H's, can be a quarter or more too low.", "method": "Plane-wave PAW DFT in our DFT code. rev-vdW-DF2 made the structures and vibrations, from starts that learned potentials proposed, and r²SCAN+rVV10, optB88-vdW and RPBE are single points on those structures. optB88-vdW is close kin to rev-vdW-DF2, so their agreement shows little, and RPBE has no dispersion, so it binds large fragments too weakly. A star marks what is adsorbed. Each fragment is alone in its cell on a clean face, where a film that grows is crowded and rough. Energies are electronic, with no zero-point energy unless they say so. The slab is Hf40N40, with its lowest 40 atoms held, in a cell of 1.03 nm² by 25 Å, with a dipole correction. Its k-mesh is 2×2 shifted for structures and 3×3 for energies, which are extrapolated from a Gaussian smearing of 0.2 eV. Each energy had a search for lower electronic states. rev-vdW-DF2's also tested for a magnet, and the other methods have spin only where it found one. Wavenumbers are with the slab held still, so by the reduced mass the stretch of a bond to one of its atoms is too low, by up to about half where that atom is much the lighter. Reactants and products are each at their lowest found, and apart, from runs that aren't among those timed here. Atoms count as bonded within 1.22 times the sum of their covalent radii plus 0.1 Å, and hollows of different stacking aren't told apart.", "search": "The learned potential PET-MAD began 18 scans and 40 guesses with the bonds half made, and refined the lowest, which it also tried at 24 other places. Another learned potential climbed from 32 copies of the lowest tops. DFT tried 3 of the lowest paths, and a lower one may exist. Moves between sites and conformers are taken to be faster than the step. One calculator jumped between all these structures, which is the likely cause of any warning on its trajectory's energy.", "known_errors": ["Against 15 barriers of small molecules on Ru, Rh, Ir and NiAl, derived from measurements (three are those of functionals that match molecular beams, one of them RPBE), the mean absolute error was 0.41 eV (46% of the mean size) in rev-vdW-DF2, 0.50 (55%) in r²SCAN+rVV10, 0.35 (39%) in optB88-vdW and 0.16 (18%) in RPBE. On average rev-vdW-DF2 put the 7 from the gas 0.56 eV (77%) too low, the 5 splittings on the surface 0.29 eV (31%) too low and the 3 recombinations 0.28 eV (22%) too high. In rev-vdW-DF2, 29 differences between them of over 0.2 eV (0.87 on average) were 58% off, and 86% had the right sign. So rev-vdW-DF2 missed our pass mark (0.2 eV and 25%, with differences under 50% off and 85% right in sign). RPBE met it. Trends between faces are barely tested. No measured case had a halogen, a precursor or a large ligand, or was on Mo or a silicide.", "In all 26 whole reactions that were checked against tabulated enthalpies (of metal halides, carbonyls and RuO₄), all four methods put the way from the gaseous precursor to the film too far uphill, by a mean 1.6 to 1.9 eV a molecule (47% to 57% of the mean size). Their spread doesn't show this error, and how it's shared among the steps is unknown.", "A random 162 steps were searched again on PET-MAD alone, about three times as hard and from another seed. In rev-vdW-DF2 its top was over 0.1 eV lower (about 14% of a typical barrier) in 24, and that much higher in 11. Only 10 of the lower ones were converged saddles that lead to the products, and those were at most 0.5 eV lower.", "As a test of the program alone, VASP made r²SCAN+rVV10 single points on the same structures for 1099 steps of smaller fragments without spin. Its barriers differed from our DFT code's by a mean 0.004 eV (0.6% of their mean size), and by at most 0.03."], "outcome": "The top is a saddle that was converged on DFT's forces, with a negative curvature along its mode. DFT relaxations from its two sides gave the structures before and after it. Those could stop at 0.05 eV/Å, so either may be a shelf and no true minimum.", "top_above_the_reactants_eV": {"rev-vdW-DF2": 2.83, "r²SCAN+rVV10": 2.88, "optB88-vdW": 2.76, "RPBE": 2.58, "range": "0.30 eV, 11% of their mean size (0.12 eV without RPBE)"}, "reaction_energy_eV": {"rev-vdW-DF2": 2.53, "r²SCAN+rVV10": 2.46, "optB88-vdW": 2.47, "RPBE": 2.51, "range": "0.07 eV, 3% of their mean size (0.07 eV without RPBE)", "signs": "agree"}, "rates": {"about": "By transition-state theory, at kT/h over the highest in free energy of the top and the two sides, with no tunnelling, diffusion or count of equivalent paths. Where two fragments meet, a constant is per site, and is to be multiplied by both coverages. The adsorbate's atoms vibrate harmonically on a rigid slab, with imaginary modes and those under 50 cm⁻¹ raised to that, which understates the entropy of what is loosely bound.", "°C": [200, 300, 400], "forward": {"rev-vdW-DF2_zero_point_change_to_the_top_eV": -0.01, "rev-vdW-DF2_prefactor_over_the_top_at_300_°C_per_s": "4.8e+12", "log10_rate_constant_per_s": {"rev-vdW-DF2": [-17.4, -12.1, -8.4], "r²SCAN+rVV10": [-18.0, -12.6, -8.8], "optB88-vdW": [-16.7, -11.5, -7.9], "RPBE": [-14.7, -9.9, -6.6], "range": [3.3, 2.7, 2.2], "range_without_RPBE": [1.3, 1.1, 0.9]}}, "backward": {"rev-vdW-DF2_zero_point_change_to_the_top_eV": 0.03, "rev-vdW-DF2_prefactor_over_the_top_at_300_°C_per_s": "6.8e+12", "log10_rate_constant_per_s": {"rev-vdW-DF2": [9.4, 10.0, 10.4], "r²SCAN+rVV10": [8.0, 8.8, 9.4], "optB88-vdW": [9.4, 10.0, 10.4], "RPBE": [11.8, 12.0, 12.1], "range": [3.8, 3.2, 2.7], "range_without_RPBE": [1.4, 1.2, 1.0]}}}, "in_rev-vdW-DF2": {"apart": {"HfHCpN*": "Hf to 4 Hf and 1 N; H to 1 Hf; N to 1 Hf", "HfH(Cp)*": "Hf to 4 Hf and 1 N; C to 1 Hf; H to 1 Hf", "N*": "N to 2 Hf"}, "along_the_path": {"before": {"eV_against_the_top_on_the_structures_mesh": -2.77, "parting_Hf1–N13_Å": 1.92, "bonded": "Hf to 4 Hf and 1 N; H to 1 Hf; N to 1 Hf"}, "top": {"eV_against_the_top_on_the_structures_mesh": 0.0, "parting_Hf1–N13_Å": 3.02, "bonded": "Hf to 4 Hf and 1 N; H to 1 Hf; N to 2 Hf"}, "after": {"eV_against_the_top_on_the_structures_mesh": -0.13, "parting_Hf1–N13_Å": 3.78, "bonded": "Hf to 4 Hf and 1 N; H to 1 Hf; N to 2 Hf"}}, "at_the_top": {"bonds_to_the_slab_Å": {"Hf1–N(s)": [2.21], "Hf1–Hf(s)": [3.01, 3.15, 3.26, 3.32], "H12–Hf(s)": [2.01], "N13–Hf(s)": [2.0, 2.09]}, "own_bonds_Å": {"Hf1–C2": 2.48, "Hf1–C4": 2.48, "C2–C4": 1.42, "Hf1–C6": 2.49, "C4–C6": 1.42, "Hf1–C8": 2.49, "C6–C8": 1.42, "Hf1–C10": 2.49, "C2–C10": 1.42, "C8–C10": 1.42, "Hf1–H12": 1.94}, "bader_charge_e": -1.12, "bader_charges_e": {"Hf1": 1.43, "C2": -0.15, "C4": -0.17, "C6": -0.17, "C8": -0.17, "C10": -0.15, "N13": -1.4}, "work_function_eV": {"clean": 2.87, "with_it": 3.51}, "d_band_centre_of_the_bonded_atoms_when_clean_eV": 1.44, "largest_move_of_a_slab_atom_Å": 0.6, "wavenumbers_cm-1": "25i 42 46 54 92 119 270 279 284 288 349 512 592 594 599 760 765 773 826 832 852 864 1000 1002 1052 1054 1113 1136 1247 1348 1354 1419 1420 1458 3132 3134 3146 3148 3158", "structure_Å": "Hf1 0.00 0.00 2.18; C2 0.89 -0.37 4.47; H3 1.97 -0.44 4.56; C4 0.00 -1.45 4.20; H5 0.29 -2.49 4.10; C6 -1.31 -0.92 4.08; H7 -2.22 -1.49 3.88; C8 -1.24 0.49 4.28; H9 -2.08 1.18 4.26; C10 0.12 0.83 4.52; H11 0.50 1.82 4.71; H12 0.75 1.77 1.91; N13 2.92 -0.55 1.64; Hf(s) -2.36 0.93 0.03; Hf(s) 0.77 2.06 -0.08; Hf(s) 1.82 -1.14 0.07; Hf(s) -1.23 -2.10 0.00; N(s) -0.19 -0.01 -0.03; Hf(s) 4.50 -0.11 0.35"}}, "run_times": ["a search for a fragment's poses with the learned potential PET-MAD (93 atoms): 623 s on 16 vCPUs (AMD EPYC).", "a search for a step's saddles with the learned potential PET-MAD (93 atoms): 688 s on 16 vCPUs (Intel Xeon).", "rev-vdW-DF2 search for a saddle and its ends in our DFT code, with the learned potential PET-MAD choosing the steps (93 atoms): 3,707 s on 16 vCPUs (AMD EPYC).", "rev-vdW-DF2 relaxation of a slab in our DFT code (80 atoms): 41 s on 16 vCPUs (AMD EPYC).", "rev-vdW-DF2 single point on a slab in our DFT code, with a search for lower electronic states, 3 runs (80 to 93 atoms): 50 to 642 s each on 16 vCPUs (AMD EPYC, Intel Xeon).", "r²SCAN+rVV10 single point on a slab in our DFT code, with a search for lower electronic states, 2 runs (80 to 93 atoms): 185 to 362 s each on 16 vCPUs (AMD EPYC, Intel Xeon).", "optB88-vdW single point on a slab in our DFT code, with a search for lower electronic states, 2 runs (80 to 93 atoms): 68 to 130 s each on 16 vCPUs (AMD EPYC, Intel Xeon).", "RPBE single point on a slab in our DFT code, with a search for lower electronic states, 2 runs (80 to 93 atoms): 60 to 96 s each on 16 vCPUs (AMD EPYC, Intel Xeon).", "searches for saddles and their ends with a learned potential, and not DFT (93 atoms): 22 s on one shared H100.", "rev-vdW-DF2 force constants of an adsorbate by finite differences in our DFT code, 3 runs (93 atoms): 1,023 to 3,791 s each on 16 vCPUs (AMD EPYC, Intel Xeon)."]}